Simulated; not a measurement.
{"formula": "Rb2NaYF6", "space_group": "Fm-3m", "property": "band gap", "method": {"name": "HSE06, without phonons or spin–orbit coupling, but for the values that name the coupling", "program": "dft"}, "structure": {"cell": {"a": 8.829}, "sites": [["Rb", "8c", 0.25, 0.25, 0.25], ["Na", "4a", 0, 0, 0], ["Y", "4b", 0.5, 0.5, 0.5], ["F", "24e", 0.2554, 0, 0]], "relaxed_in": "r²SCAN", "starting_structure": "a measured one from the Crystallography Open Database"}, "values": {"band_gap_eV": 8.84, "gap_type": "direct", "valence_top_at": "Γ", "conduction_bottom_at": "Γ", "least_direct_gap_eV": 8.84, "band_gap_with_spin_orbit_eV": 8.83}, "ground_state": {"method": "r²SCAN", "program": "dft", "energy_above_hull_meV_per_atom": 3, "band_gap_eV": 7.6, "magnetic_order": "none"}, "notes_on_the_results": {"notes": ["The gap with spin–orbit coupling is HSE06's, less the 0.01 eV that the coupling takes from the gap in r²SCAN on this structure."], "on_the_method": {"known_error": "In our tests on 19 halides to which it gave over 6 eV, HSE06 was 2 eV narrower than the measured gap on average."}}, "run_times": {"this_property": ["HSE06 single point with band energies (10 atoms, 3×3×3 k-mesh, bands at 3 k-points): 10 s on 16 vCPUs (AMD EPYC).", "r²SCAN+SOC single point with band energies (10 atoms, 4×4×4 k-mesh, with a search for the band edges over many further k-points): 5 s on 16 vCPUs (AMD EPYC).", "Together these used 4.0 vCPU-minutes.", "Of these, the runs added for a study of the band edges with spin–orbit coupling (methods run: r²SCAN+SOC) used 80 vCPU-seconds.", "A calculation may also rest on runs that weren't added for it."]}}